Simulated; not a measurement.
{"formula": "CaTi(PO4)2", "space_group": "P-3m1", "property": "band gap under pressure", "method": {"name": "r²SCAN, from cells of slightly less and more volume with the shape and atoms relaxed, at 0 K", "program": "dft", "known_error": "In our tests of r²SCAN on nine mostly stiff crystals without moments, the gap's dE/d ln V was on average 1.0 eV from the measured one and its dE/dP 7 meV per GPa, though a soft crystal's error per GPa can be many times that."}, "notes": ["The remaining notes are on the crystal's structure and ground state.", "The gap in r²SCAN is typically 20 to 30% too narrow, by our tests."], "caution": "The crystal's structure or ground state is in some doubt; see the notes after the results.", "values": {"gap_slope_with_pressure_meV_per_GPa": 26.2, "gap_slope_with_log_volume_eV": -2.36, "least_direct_gap_slope_with_log_volume_eV": -1.46, "hydrostatic_bulk_modulus_GPa": 90.2}, "structure": {"cell": {"a": 5.109, "c": 6.492}, "sites": [["Ca", "1a", 0, 0, 0], ["Ti", "1b", 0, 0, 0.5], ["P", "2d", "1/3", "2/3", 0.2302], ["O", "2d", "1/3", "2/3", -0.0004], ["O", "6i", 0.1701, 0.8299, 0.3147]], "relaxed_in": "r²SCAN", "starting_structure": "a calculated one from the Alexandria database"}, "ground_state": {"method": "r²SCAN", "program": "dft", "energy_above_hull_meV_per_atom": 54, "band_gap_eV": 2.55, "magnetic_order": "none"}, "notes_on_the_results": {"notes": ["With 2% less and more volume (steps of 0.02 in ln V), and the shape and atoms relaxed, the pressure changes by +1.91 and −1.69 GPa, which is a bulk modulus of 90.2 GPa. Each 1% of volume changes a by 0.19% and c by 0.62%.", "The r²SCAN gap changes by +50 meV when squeezed and by −45 meV when stretched, so dE/d ln V is −2.36 eV and dE/dP is 26.2 meV per GPa.", "The least direct gap changes by +30 meV when squeezed and by −28 meV when stretched, so its dE/d ln V is −1.46 eV and its dE/dP is 16.2 meV per GPa.", "The remaining notes are on the crystal's structure and ground state.", "Another structure of this formula, one built by analogy with a form of CaGeP₂O₈, in space group C2/c, lies 49 meV per atom below the crystal."]}, "run_times": {"this_property": ["r²SCAN relaxation in a fixed cell, 5 runs (12 atoms, 288 k-points): from 5 s (2 steps) to 10 s (4 steps) on 16 vCPUs (Intel Xeon), summing to 36 s.", "r²SCAN single point with band energies, 3 runs (12 atoms, bands at 26 k-points): from 7 s (100 k-points) to 7 s (72 k-points) on 4 vCPUs (Intel Xeon), summing to 21 s.", "Together these used 11 vCPU-minutes."]}}